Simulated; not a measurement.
{"material": "amorphous Y₂O₃", "defect": "interstitial Mg", "method": "These results are calculated by density functional theory, in the hybrid HSE06 unless a key names another functional. The film is modelled by 6 periodic cells, with no surface, which were chosen from 12 for a low energy and a wide gap. First the learned potential PET-MAD-S 1.6 quenched them from the melt at about 600 K/ps, with springs to keep hot anions from pairing. r²SCAN then aged each by keeping whichever of over 100 local disturbances lowered it, and r²SCAN+rVV10 relaxed it to zero stress. Plain r²SCAN then relaxed its atoms once more. Each site is a random hollow of a cell. The film only relaxes about the defect, and isn't melted or annealed with it, so an impurity that was there during growth may be bonded otherwise. The search can move the defect by a bond or more, and to another place at each charge. Our plane-wave PAW DFT code relaxed each charge at fixed volume and spin, first in r²SCAN (500 eV) from distorted starts and from the neighbouring charges' structures, and then in HSE06 (450 eV) from the best of those, at the k-point (¼, ¼, ¼), with Γ too for the band edges. Spin–orbit coupling and zero-point motion are left out. Charged cells have Kumagai and Oba's correction, and vertical levels that of Gake et al., both in our own code, with the film's dielectric constants from perturbation theory in r²SCAN, at Γ in one to three of its cells. A carrier that is trapped away from the defect gets a point charge of its own, even in a neutral cell. With a distant carrier the correction is rough, and can be off by more than the error stated below.", "known_error": "In our tests, mostly on vacancies, H and main-group guests in oxides and nitrides, a site's thermodynamic level in HSE06 moved by 0.05 eV in VASP at the same structures (root mean square), by 0.2 in a cell four times as large, and by 0.2 with 60% more starts, which moved a mean of six sites by 0.1. Most hardly moved, and a few by 1 eV or more. Those starts moved HSE06's vertical levels by 0.4 eV, and formation energies in both HSE06 and r²SCAN by 0.2, apart from two sites in Si₃N₄. Where we compared them, HSE06's gaps of such cells lay from about 1.5 eV under measured ones (SiO₂ and AlN) to about 1 over (Nb₂O₅), so whether a level near an edge is in a real film's gap isn't settled.", "check_against_measurements": "In HSE06, eleven vertical levels in amorphous oxides were 0.9 eV from measured absorption, photoemission and detrapping energies (root mean square), which misses our bar of 0.6, though an absorption also has the attraction that these leave out. The error in a change was 1.2 eV, against 2.1 for predicting none. HSE06's thermodynamic levels in two silicate glasses failed against redox potentials in melts: under 80% of pairs were in order, and changes were worse than predicting none. A melt compensates each charge and these cells don't, and the errors follow the defect's charge, by about 1 eV for each unit.", "definitions": "A level is the Fermi level at which two relaxed charges are equal in energy, whatever barrier lies between them. A vertical level keeps the atoms of its first charge, and has no attraction between electron and hole. Each method's edges are its own highest filled and lowest empty levels of the same cell with nothing added. They can be tail states, and they and the film's own traps can lie on the miscoordinated atoms that a fast quench leaves. U is the level at which a charge gains an electron less that at which it loses one. It is given only at sites where every carrier is on or beside the defect, and the spin on the Mg changes in both steps with no bond between anions made or broken, so its mean needn't be the difference of the mean levels. A carrier counts as spread if under about half of it lies in a sphere of 15 atoms' volume. So small a cell can't hold a shallow, hydrogen-like state. A state with no unpaired electron is spin-restricted. Each method has its own state of each charge, which is the lowest that it found, except that one with a spread carrier has to be 0.7 eV lower to count, and one with a carrier trapped elsewhere 0.5 eV. Charges that weren't tried can be lower, as the film itself can trap further carriers. A bond is any contact within 0.45 Å of the covalent radii's sum that no third atom bridges at over 80°. But two cations, or two anions, that have two N or O neighbours in common count as bonded only if they share a filled orbital near the gap. Formation energies have the Fermi level at the method's own valence edge, and exchange atoms with hcp Mg. They leave out what the glass itself gained, where undoing the defect shows a gain. If the Mg held all the change, its formal valence would be the charge.", "charges_tried": ["+2", "+1", "0"], "sites": 6, "levels": [{"charges": "+2/+1", "above_valence_edge_in_hse06_ev": {"mean": 4.47, "standard_deviation": 0.25, "sites": 6}, "below_conduction_edge_in_hse06_ev": {"mean": 0.73, "standard_deviation": 0.26, "sites": 6}, "above_valence_edge_by_site_in_hse06_ev": [4.37, 4.21, 4.84, 4.66, 4.2, 4.53], "above_valence_edge_where_all_carriers_are_on_or_beside_the_defect_in_hse06_ev": {"mean": 4.49, "standard_deviation": 0.28, "sites": 5}, "above_valence_edge_in_r2scan_ev": {"mean": 3.71, "standard_deviation": 0.29, "sites": 6}, "notes_on_hse06": ["At 2 of the 6 sites the spin changes on the atoms beside the Mg, and hardly on the Mg itself.", "At 1 of the 6 sites a carrier lies mainly on the film's atoms beyond the defect's first neighbours at charge +1, in a trap that the film has anyway or that the defect made."]}, {"charges": "+1/0", "above_valence_edge_in_hse06_ev": {"mean": 4.44, "standard_deviation": 0.39, "sites": 6}, "below_conduction_edge_in_hse06_ev": {"mean": 0.75, "standard_deviation": 0.33, "sites": 6}, "above_valence_edge_by_site_in_hse06_ev": [4.56, 4.62, 4.54, 4.95, 3.83, 4.15], "above_valence_edge_where_all_carriers_are_on_or_beside_the_defect_in_hse06_ev": {"mean": 4.42, "standard_deviation": 0.44, "sites": 5}, "above_valence_edge_in_r2scan_ev": {"mean": 3.73, "standard_deviation": 0.37, "sites": 6}, "notes_on_hse06": ["At 2 of the 6 sites the spin changes on the atoms beside the Mg, and hardly on the Mg itself.", "At 1 of the 6 sites a carrier lies mainly on the film's atoms beyond the defect's first neighbours at charge +1 and 0, in a trap that the film has anyway or that the defect made."]}, {"charges": "+2/0", "above_valence_edge_in_hse06_ev": {"mean": 4.46, "standard_deviation": 0.28, "sites": 6}, "below_conduction_edge_in_hse06_ev": {"mean": 0.74, "standard_deviation": 0.24, "sites": 6}, "above_valence_edge_by_site_in_hse06_ev": [4.47, 4.42, 4.69, 4.8, 4.02, 4.34], "above_valence_edge_where_all_carriers_are_on_or_beside_the_defect_in_hse06_ev": {"mean": 4.45, "standard_deviation": 0.31, "sites": 5}, "above_valence_edge_in_r2scan_ev": {"mean": 3.72, "standard_deviation": 0.28, "sites": 6}, "notes_on_hse06": ["At 1 of the 6 sites a carrier lies mainly on the film's atoms beyond the defect's first neighbours at charge 0, in a trap that the film has anyway or that the defect made."]}], "vertical_levels": [{"from_charge": "+1", "to_charge": "+2", "above_valence_edge_in_hse06_ev": {"mean": 3.06, "standard_deviation": 0.45, "sites": 2}, "below_conduction_edge_in_hse06_ev": {"mean": 2.13, "standard_deviation": 0.5, "sites": 2}, "above_valence_edge_by_site_in_hse06_ev": [null, 2.74, null, 3.38, null, null], "notes_on_hse06": ["At 4 of the 6 sites there is no value, as a carrier lay away from the defect, the orbital nearest the gap wasn't the defect's, the changed state wasn't found on it, or a calculation failed. The mean leaves such sites out."]}, {"from_charge": "0", "to_charge": "+1", "above_valence_edge_in_hse06_ev": {"mean": 3.04, "standard_deviation": 0.33, "sites": 4}, "below_conduction_edge_in_hse06_ev": {"mean": 2.13, "standard_deviation": 0.24, "sites": 4}, "above_valence_edge_by_site_in_hse06_ev": [null, 3.43, 3.11, 2.98, 2.64, null], "notes_on_hse06": ["At 2 of the 6 sites there is no value, as a carrier lay away from the defect, the orbital nearest the gap wasn't the defect's, the changed state wasn't found on it, or a calculation failed. The mean leaves such sites out."]}], "u_by_charge_in_hse06_ev": {"+1": {"mean": 0.11, "standard_deviation": 0.42, "sites": 3}}, "states_in_hse06": [{"charge": "+2", "sites_where_it_is_the_lowest_of_the_charges_tried_somewhere_in_the_gap": 6, "sites_by_unpaired_electrons": {"0": 6}, "bonds_of_the_added_Mg": {"O": {"mean_number": 4.7, "mean_length_angstrom": 2.04}}, "formation_energy_in_r2scan_ev": {"mean": -5.16, "standard_deviation": 0.96, "sites": 6}}, {"charge": "+1", "sites_by_where_its_carriers_lie": {"on or beside the defect": 5, "some trapped elsewhere in the film": 1}, "sites_where_it_is_the_lowest_of_the_charges_tried_somewhere_in_the_gap": 3, "sites_by_unpaired_electrons": {"1": 6}, "sites_by_element_with_most_spin": {"Y": 4, "Mg": 2}, "the_guests_spin_and_bonds_are_of": "the 5 of these sites with no carrier elsewhere", "spin_on_the_added_Mg_where_the_state_has_unpaired_electrons": {"mean": 0.2, "standard_deviation": 0.08, "sites": 5}, "bonds_of_the_added_Mg": {"O": {"mean_number": 4.8, "mean_length_angstrom": 2.11}, "Y": {"mean_number": 0.2, "mean_length_angstrom": 2.82}}, "formation_energy_in_r2scan_ev": {"mean": -1.45, "standard_deviation": 0.99, "sites": 6}}, {"charge": "0", "sites_by_where_its_carriers_lie": {"on or beside the defect": 5, "some trapped elsewhere in the film": 1}, "sites_where_it_is_the_lowest_of_the_charges_tried_somewhere_in_the_gap": 6, "sites_by_unpaired_electrons": {"0": 6}, "the_guests_spin_and_bonds_are_of": "the 5 of these sites with no carrier elsewhere", "bonds_of_the_added_Mg": {"O": {"mean_number": 3.6, "mean_length_angstrom": 2.09}, "Y": {"mean_number": 0.8, "mean_length_angstrom": 3.0}}, "formation_energy_in_r2scan_ev": {"mean": 2.28, "standard_deviation": 1.22, "sites": 6}}], "film": {"cells": 6, "atoms_in_a_cell": {"O": 63, "Y": 42}, "atoms_of_all_its_cells_by_number_of_bonds_in_r2scan": {"O": {"3": 35, "4": 296, "5": 45, "6": 2}, "Y": {"5": 39, "6": 160, "7": 53}}, "density_in_r2scan_rvv10_g_per_cm3": 5.09, "static_dielectric_constant_in_r2scan": 17.94, "electronic_dielectric_constant_in_r2scan": 3.91, "gap_in_hse06_ev": 5.2, "gap_in_r2scan_ev": 4.19, "cells_found_to_trap_one_hole_stably_with_nothing_added_in_hse06": "6 of 6", "level_of_that_hole_above_valence_edge_in_hse06_ev": {"mean": 0.88, "standard_deviation": 0.12, "sites": 6}, "cells_found_to_trap_one_electron_stably_with_nothing_added_in_hse06": "6 of 6", "level_of_that_electron_above_valence_edge_in_hse06_ev": {"mean": 4.74, "standard_deviation": 0.13, "sites": 6}}, "run_times": ["a batch of r²SCAN relaxations in our DFT code, 107 runs (105 to 106 atoms): 16 to 929 s each on 16 vCPUs (AMD EPYC).", "a batch of r²SCAN single points in our DFT code, 6 runs (105 atoms): 10 to 14 s each on 16 vCPUs (AMD EPYC).", "a batch of HSE06 relaxations in our DFT code, 32 runs (105 to 106 atoms): 95 to 1,282 s each on 16 vCPUs (AMD EPYC, Intel Xeon).", "a batch of HSE06 single points in our DFT code, 10 runs (105 to 106 atoms): 34 to 338 s each on 16 vCPUs (AMD EPYC)."]}